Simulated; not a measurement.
{"formula": "Ag3IrF7", "space_group": "Cm", "property": "electric field gradients and quadrupole couplings", "method": {"name": "r²SCAN", "program": "dft", "known_error": "These runs use the DFT code's usual PAW data, as the ground state did."}, "notes": ["The gradients are for atoms at rest. Vzz is the tensor's principal value of largest size. A coupling is the size of eQVzz/h, for the isotope's tabulated quadrupole moment Q (Stone, IAEA, INDC(NDS)-0833, 2021). A site's number counts its element's sites in the structure's order.", "Spin–orbit coupling is left out, which can move the gradients at and beside Ir. In our tests it moved some heavy elements' by next to nothing, and Bi's in Bi₂Se₃ by over half.", "The gradients are those of the magnetic state, whose order, uneven filling of the orbitals or slight distortion can give a site a gradient or an asymmetry that the structure's symmetry forbids. Where it makes a site's atoms differ, the largest is given. An NQR line leaves out the hyperfine field of that order, which would split it.", "The gradient at Ir depends on how its open d shell is filled, which spin–orbit coupling, left out here, can change. In our tests on four salts of Fe with nearly degenerate d orbitals, the splittings were mostly 1.6 to 3 times too large.", "The remaining notes are on the crystal's structure and ground state.", "The magnetic orders were compared without spin–orbit coupling, which is strong on Ir, and can change which is lowest.", "r²SCAN can choose the wrong magnetic order, or give one to a crystal that really has none."], "caution": "Some of these results are doubtful; see the notes after them.", "values": {"sites": {"Ag1": {"Vzz_1e21_V_per_m2": -4.62, "asymmetry": 0.85}, "Ag2": {"Vzz_1e21_V_per_m2": 10.6, "asymmetry": 0.73}, "Ir": {"Vzz_1e21_V_per_m2": -38.3, "asymmetry": 0.16, "Vzz_axis": "towards a neighbouring F", "isotope": "191Ir", "quadrupole_coupling_size_MHz": 755, "highest_NQR_line_MHz": 379}, "F1": {"Vzz_1e21_V_per_m2": -8.59, "asymmetry": 0.93}, "F2": {"Vzz_1e21_V_per_m2": 15.3, "asymmetry": 0.25}, "F3": {"Vzz_1e21_V_per_m2": 15.5, "asymmetry": 0.21}, "F4": {"Vzz_1e21_V_per_m2": 13.9, "asymmetry": 0.44}, "F5": {"Vzz_1e21_V_per_m2": 16.0, "asymmetry": 0.46}}}, "structure": {"cell": {"a": 8.263, "b": 7.497, "c": 5.935, "beta": 119.94}, "sites": [["Ag", "2a", 0, 0, 0], ["Ag", "4b", 0.0219, 0.2313, 0.4138], ["Ir", "2a", 0.5185, 0, 0.9295], ["F", "2a", 0.0332, 0, 0.6497], ["F", "2a", 0.3961, 0, 0.1457], ["F", "2a", 0.6548, 0, 0.7325], ["F", "4b", 0.1757, 0.3124, 0.1609], ["F", "4b", 0.3649, 0.1863, 0.7011]], "relaxed_in": "r²SCAN", "starting_structure": "a calculated one from the Alexandria database"}, "ground_state": {"method": "r²SCAN", "program": "dft", "energy_above_hull_meV_per_atom": 17, "magnetic_order": "ferromagnetic", "kind_of_order_is_decided_in_this_method": false}, "notes_on_the_results": {"notes": ["By Löwdin's projections in the DFT code, Ir's d orbitals hold 6.76 electrons, and dxy + dx²−y² − (dxz + dyz)/2 − dz² is −0.63, with z along the axis of Vzz. These counts move charge from anions to cations, so they compare only between sites with like neighbours, and to about 0.03 electron. A positive imbalance makes Vzz more positive, but uneven p orbitals, which aren't counted, often outweigh it.", "The gradient at Ir is less sure than the known error says.", "Where the asymmetry is near 1, Vzz's sign and axis say little.", "The remaining notes are on the crystal's structure and ground state.", "The magnetic order is undecided, since the lowest states are too close to rank with confidence.", "The gap depends on the order: in r²SCAN and on the same k-points, another state, with opposed spins and no net moment, has a gap that is 0.10 eV wider.", "Without a U, the gap in r²SCAN of a compound with moments on an open d shell can be several times too narrow.", "We don't give the band gap with spin–orbit coupling, which is in doubt."]}, "run_times": {"this_property": ["r²SCAN single point with electric field gradients (11 atoms, 288 k-points, spin-polarised): 3.6 min on 4 vCPUs (Intel Xeon).", "r²SCAN single point (11 atoms, 288 k-points, spin-polarised): 41 s on 16 vCPUs (AMD EPYC).", "Together these used 25 vCPU-minutes."]}}